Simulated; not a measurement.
{"material": "amorphous Nb₀.₈Si₀.₂O₂.₀₆N₀.₂₃ on GaN", "family": "amorphous insulators on GaN and silicon carbide", "design": {"channel": "GaN", "host": "Nb", "guest": "Si", "share": 0.2, "nitrogen": 0.1}, "what": "one periodic stack of amorphous Nb₀.₈Si₀.₂O₂.₀₆N₀.₂₃ and GaN(0001), with two interfaces", "formula": "Ga120Nb27H18N129O77Si7", "method": "Quenched from the melt with the learned potential PET-MAD, and partly relaxed in r²SCAN with the channel's inner planes held. The barriers use this stack's line-up, HSE06 edges for the channel, and dielectric-dependent PBE0 edges for the vibrating glass. The channel is two mirrored halves, whose backs are capped with hydrogen and face each other across a gap.", "check_against_measurements": {"summary": "Barriers for holes were compared with 18 photoemission values from three groups, mostly of simple oxides on GaN. A change of insulator within one group's values was 0.63 eV off, against 1.03 eV for predicting no change, but among the metal oxides alone it was hardly better than predicting no change. Barriers for electrons failed the same check (1.6 eV off, no better than no change), and oxynitrides, the interface's own dipole and the other properties are unchecked.", "properties": {"barrier for holes": {"bar": "missed, with an error in a change of 0.63 eV, where 0.5 was allowed and predicting no change gives 1.03", "least_change_taken_as_resolved": "0.65 eV"}}, "failed": {"barrier for electrons": "an error in a change of 1.63 eV, against a bar of 0.50 and 1.60 for predicting no change"}}, "known_limit": "Against 12 measured cases on GaN and SiC, ten of this method's conduction edges were within about 0.8 eV, as often high as low. MgO's was about 3 eV too low, and that of an oxide of Al and Ti 1.5 eV too high. So a change in the barrier for electrons between insulators was no better than predicting none.", "caveats": ["By our own rule, a cell is partly crystallised if its cations' strongest Bragg peak is over half a perfect crystal's. Glassy ones have 0.15 to 0.4 of it, and some lie between.", "The hybrid's gaps of these glasses can miss those of real films by about 2 eV either way. Silica's is 9.9 eV against a measured 8.9 (Afanas'ev and Stesmans, 2000), and MgO's barriers on GaN are 2.3 eV for holes and 0.1 for electrons, against a measured 1.2 and 2.8 (Supardan and colleagues, 2019)."], "quench_ps": 13.8, "partly_crystallised": false, "strongest_bragg_peak_of_the_cations": 0.242, "barriers_ev": {"electrons": 0.814, "holes": 0.877}, "r2scan_gap_at_one_k_point_ev": 2.333, "largest_force_left_ev_angstrom": 0.033, "structure_from_learned_potential": {"lattice_angstrom": [[9.567, 5.524, 0.0], [-9.567, 5.524, 0.0], [0.0, 0.0, 48.936]], "sites_fractional": [["Ga", 0.9996, 0.5028, 0.5728], ["Ga", 0.1653, 0.8371, 0.5758], ["Ga", 0.9962, 0.9978, 0.5735], ["Ga", 0.1644, 0.3346, 0.5737], ["Ga", 0.3327, 0.6703, 0.5719], ["Ga", 0.3324, 0.1665, 0.574], ["Ga", 0.501, 0.5014, 0.5721], ["Ga", 0.6664, 0.8363, 0.5738], ["Ga", 0.4981, 0.9991, 0.573], ["Ga", 0.6669, 0.3358, 0.5719], ["Ga", 0.8335, 0.6678, 0.5733], ["Ga", 0.8351, 0.1682, 0.5719], ["N", 0.1662, 0.6721, 0.5609], ["N", 0.3315, 0.0, 0.5602], ["N", 0.1642, 0.1663, 0.5618], ["N", 0.3322, 0.5009, 0.5597], ["N", 0.5006, 0.835, 0.56], ["N", 0.4974, 0.3328, 0.5602], ["N", 0.6675, 0.6694, 0.5607], ["N", 0.8335, 0.9995, 0.559], ["N", 0.6654, 0.1667, 0.5607], ["N", 0.833, 0.5026, 0.5591], ["N", 0.9999, 0.8345, 0.5605], ["N", 0.0013, 0.3373, 0.56], ["Ga", 0.1664, 0.668, 0.5207], ["Ga", 0.3325, 0.9994, 0.5206], ["Ga", 0.1662, 0.1664, 0.5209], ["Ga", 0.3329, 0.4999, 0.5201], ["Ga", 0.5006, 0.8337, 0.5202], ["Ga", 0.4993, 0.3329, 0.5202], ["Ga", 0.6674, 0.6676, 0.5205], ["Ga", 0.8335, 0.9994, 0.52], ["Ga", 0.6664, 0.1663, 0.5204], ["Ga", 0.8336, 0.5008, 0.5199], ["Ga", 0.0004, 0.8336, 0.5207], ["Ga", 0.0006, 0.3342, 0.5202], ["N", 0.0, 0.5, 0.5072], ["N", 0.1667, 0.8333, 0.5072], ["N", 0.0, 0.0, 0.5072], ["N", 0.1667, 0.3333, 0.5072], ["N", 0.3333, 0.6667, 0.5072], ["N", 0.3333, 0.1667, 0.5072], ["N", 0.5, 0.5, 0.5072], ["N", 0.6667, 0.8333, 0.5072], ["N", 0.5, 0.0, 0.5072], ["N", 0.6667, 0.3333, 0.5072], ["N", 0.8333, 0.6667, 0.5072], ["N", 0.8333, 0.1667, 0.5072], ["Ga", 0.0, 0.5, 0.4672], ["Ga", 0.1667, 0.8333, 0.4672], ["Ga", 0.0, 0.0, 0.4672], ["Ga", 0.1667, 0.3333, 0.4672], ["Ga", 0.3333, 0.6667, 0.4672], ["Ga", 0.3333, 0.1667, 0.4672], ["Ga", 0.5, 0.5, 0.4672], ["Ga", 0.6667, 0.8333, 0.4672], ["Ga", 0.5, 0.0, 0.4672], ["Ga", 0.6667, 0.3333, 0.4672], ["Ga", 0.8333, 0.6667, 0.4672], ["Ga", 0.8333, 0.1667, 0.4672], ["N", 0.1667, 0.6667, 0.4541], ["N", 0.3333, 1.0, 0.4541], ["N", 0.1667, 0.1667, 0.4541], ["N", 0.3333, 0.5, 0.4541], ["N", 0.5, 0.8333, 0.4541], ["N", 0.5, 0.3333, 0.4541], ["N", 0.6667, 0.6667, 0.4541], ["N", 0.8333, 1.0, 0.4541], ["N", 0.6667, 0.1667, 0.4541], ["N", 0.8333, 0.5, 0.4541], ["N", 0.0, 0.8333, 0.4541], ["N", 1.0, 0.3333, 0.4541], ["Ga", 0.1667, 0.6667, 0.4141], ["Ga", 0.3333, 1.0, 0.4141], ["Ga", 0.1667, 0.1667, 0.4141], ["Ga", 0.3333, 0.5, 0.4141], ["Ga", 0.5, 0.8333, 0.4141], ["Ga", 0.5, 0.3333, 0.4141], ["Ga", 0.6667, 0.6667, 0.4141], ["Ga", 0.8333, 1.0, 0.4141], ["Ga", 0.6667, 0.1667, 0.4141], ["Ga", 0.8333, 0.5, 0.4141], ["Ga", 0.0, 0.8333, 0.4141], ["Ga", 1.0, 0.3333, 0.4141], ["N", 0.0, 0.5, 0.4011], ["N", 0.1667, 0.8333, 0.4011], ["N", 0.0, 0.0, 0.4011], ["N", 0.1667, 0.3333, 0.4011], ["N", 0.3333, 0.6667, 0.4011], ["N", 0.3333, 0.1667, 0.4011], ["N", 0.5, 0.5, 0.4011], ["N", 0.6667, 0.8333, 0.4011], ["N", 0.5, 0.0, 0.4011], ["N", 0.6667, 0.3333, 0.4011], ["N", 0.8333, 0.6667, 0.4011], ["N", 0.8333, 0.1667, 0.4011], ["Ga", 0.0, 0.5, 0.3611], ["Ga", 0.1667, 0.8333, 0.3611], ["Ga", 0.0, 0.0, 0.3611], ["Ga", 0.1667, 0.3333, 0.3611], ["Ga", 0.3333, 0.6667, 0.3611], ["Ga", 0.3333, 0.1667, 0.3611], ["Ga", 0.5, 0.5, 0.3611], ["Ga", 0.6667, 0.8333, 0.3611], ["Ga", 0.5, 0.0, 0.3611], ["Ga", 0.6667, 0.3333, 0.3611], ["Ga", 0.8333, 0.6667, 0.3611], ["Ga", 0.8333, 0.1667, 0.3611], ["N", 0.1667, 0.6667, 0.348], ["N", 0.3333, 1.0, 0.348], ["N", 0.1667, 0.1667, 0.348], ["N", 0.3333, 0.5, 0.348], ["N", 0.5, 0.8333, 0.348], ["N", 0.5, 0.3333, 0.348], ["N", 0.6667, 0.6667, 0.348], ["N", 0.8333, 1.0, 0.348], ["N", 0.6667, 0.1667, 0.348], ["N", 0.8333, 0.5, 0.348], ["N", 0.0, 0.8333, 0.348], ["N", 1.0, 0.3333, 0.348], ["H", 0.3333, 1.0, 0.3271], ["H", 0.1667, 0.1667, 0.3271], ["H", 0.3333, 0.5, 0.3271], ["H", 0.5, 0.8333, 0.3271], ["H", 0.6667, 0.6667, 0.3271], ["H", 0.6667, 0.1667, 0.3271], ["H", 0.8333, 0.5, 0.3271], ["H", 0.0, 0.8333, 0.3271], ["H", 1.0, 0.3333, 0.3271], ["Ga", 0.0058, 0.4981, 0.9993], ["Ga", 0.1687, 0.833, 0.002], ["Ga", 0.0009, 0.0004, 0.9999], ["Ga", 0.1693, 0.3298, 0.0004], ["Ga", 0.3397, 0.67, 0.0008], ["Ga", 0.3334, 0.1657, 0.001], ["Ga", 0.5012, 0.4976, 0.0005], ["Ga", 0.6667, 0.8323, 0.9997], ["Ga", 0.5057, 0.0031, 0.0007], ["Ga", 0.6649, 0.3296, 0.0021], ["Ga", 0.8345, 0.6611, 0.9967], ["Ga", 0.8372, 0.1699, 0.0024], ["N", 0.1702, 0.6665, 0.0133], ["N", 0.3368, 0.0005, 0.0132], ["N", 0.1669, 0.1639, 0.014], ["N", 0.3363, 0.5008, 0.0131], ["N", 0.5027, 0.8348, 0.0136], ["N", 0.4997, 0.3318, 0.0144], ["N", 0.6713, 0.666, 0.0114], ["N", 0.8332, 0.9988, 0.0126], ["N", 0.6686, 0.1666, 0.0149], ["N", 0.8371, 0.4983, 0.0116], ["N", 0.9968, 0.8297, 0.0118], ["N", 0.0062, 0.3348, 0.0141], ["Ga", 0.1672, 0.6661, 0.0532], ["Ga", 0.3344, 0.0006, 0.0532], ["Ga", 0.1667, 0.1666, 0.0534], ["Ga", 0.3337, 0.5, 0.053], ["Ga", 0.5003, 0.8335, 0.0533], ["Ga", 0.4997, 0.3331, 0.0536], ["Ga", 0.6678, 0.6665, 0.0523], ["Ga", 0.8333, 0.9996, 0.0529], ["Ga", 0.6666, 0.1665, 0.054], ["Ga", 0.8344, 0.5004, 0.0524], ["Ga", 0.9986, 0.8325, 0.0525], ["Ga", 0.0014, 0.3342, 0.0534], ["N", 0.0, 0.5, 0.0662], ["N", 0.1667, 0.8333, 0.0662], ["N", 0.0, 0.0, 0.0662], ["N", 0.1667, 0.3333, 0.0662], ["N", 0.3333, 0.6667, 0.0662], ["N", 0.3333, 0.1667, 0.0662], ["N", 0.5, 0.5, 0.0662], ["N", 0.6667, 0.8333, 0.0662], ["N", 0.5, 0.0, 0.0662], ["N", 0.6667, 0.3333, 0.0662], ["N", 0.8333, 0.6667, 0.0662], ["N", 0.8333, 0.1667, 0.0662], ["Ga", 0.0, 0.5, 0.1061], ["Ga", 0.1667, 0.8333, 0.1061], ["Ga", 0.0, 0.0, 0.1061], ["Ga", 0.1667, 0.3333, 0.1061], ["Ga", 0.3333, 0.6667, 0.1061], ["Ga", 0.3333, 0.1667, 0.1061], ["Ga", 0.5, 0.5, 0.1061], ["Ga", 0.6667, 0.8333, 0.1061], ["Ga", 0.5, 0.0, 0.1061], ["Ga", 0.6667, 0.3333, 0.1061], ["Ga", 0.8333, 0.6667, 0.1061], ["Ga", 0.8333, 0.1667, 0.1061], ["N", 0.1667, 0.6667, 0.1192], ["N", 0.3333, 1.0, 0.1192], ["N", 0.1667, 0.1667, 0.1192], ["N", 0.3333, 0.5, 0.1192], ["N", 0.5, 0.8333, 0.1192], ["N", 0.5, 0.3333, 0.1192], ["N", 0.6667, 0.6667, 0.1192], ["N", 0.8333, 1.0, 0.1192], ["N", 0.6667, 0.1667, 0.1192], ["N", 0.8333, 0.5, 0.1192], ["N", 0.0, 0.8333, 0.1192], ["N", 1.0, 0.3333, 0.1192], ["Ga", 0.1667, 0.6667, 0.1592], ["Ga", 0.3333, 1.0, 0.1592], ["Ga", 0.1667, 0.1667, 0.1592], ["Ga", 0.3333, 0.5, 0.1592], ["Ga", 0.5, 0.8333, 0.1592], ["Ga", 0.5, 0.3333, 0.1592], ["Ga", 0.6667, 0.6667, 0.1592], ["Ga", 0.8333, 1.0, 0.1592], ["Ga", 0.6667, 0.1667, 0.1592], ["Ga", 0.8333, 0.5, 0.1592], ["Ga", 0.0, 0.8333, 0.1592], ["Ga", 1.0, 0.3333, 0.1592], ["N", 0.0, 0.5, 0.1723], ["N", 0.1667, 0.8333, 0.1723], ["N", 0.0, 0.0, 0.1723], ["N", 0.1667, 0.3333, 0.1723], ["N", 0.3333, 0.6667, 0.1723], ["N", 0.3333, 0.1667, 0.1723], ["N", 0.5, 0.5, 0.1723], ["N", 0.6667, 0.8333, 0.1723], ["N", 0.5, 0.0, 0.1723], ["N", 0.6667, 0.3333, 0.1723], ["N", 0.8333, 0.6667, 0.1723], ["N", 0.8333, 0.1667, 0.1723], ["Ga", 0.0, 0.5, 0.2123], ["Ga", 0.1667, 0.8333, 0.2123], ["Ga", 0.0, 0.0, 0.2123], ["Ga", 0.1667, 0.3333, 0.2123], ["Ga", 0.3333, 0.6667, 0.2123], ["Ga", 0.3333, 0.1667, 0.2123], ["Ga", 0.5, 0.5, 0.2123], ["Ga", 0.6667, 0.8333, 0.2123], ["Ga", 0.5, 0.0, 0.2123], ["Ga", 0.6667, 0.3333, 0.2123], ["Ga", 0.8333, 0.6667, 0.2123], ["Ga", 0.8333, 0.1667, 0.2123], ["N", 0.1667, 0.6667, 0.2254], ["N", 0.3333, 1.0, 0.2254], ["N", 0.1667, 0.1667, 0.2254], ["N", 0.3333, 0.5, 0.2254], ["N", 0.5, 0.8333, 0.2254], ["N", 0.5, 0.3333, 0.2254], ["N", 0.6667, 0.6667, 0.2254], ["N", 0.8333, 1.0, 0.2254], ["N", 0.6667, 0.1667, 0.2254], ["N", 0.8333, 0.5, 0.2254], ["N", 0.0, 0.8333, 0.2254], ["N", 1.0, 0.3333, 0.2254], ["H", 0.3333, 1.0, 0.2462], ["H", 0.1667, 0.1667, 0.2462], ["H", 0.3333, 0.5, 0.2462], ["H", 0.5, 0.8333, 0.2462], ["H", 0.6667, 0.6667, 0.2462], ["H", 0.6667, 0.1667, 0.2462], ["H", 0.8333, 0.5, 0.2462], ["H", 0.0, 0.8333, 0.2462], ["H", 1.0, 0.3333, 0.2462], ["N", 0.1548, 0.8672, 0.6148], ["Si", 0.8267, 0.0068, 0.6209], ["O", 0.3352, 0.2907, 0.918], ["O", 0.2167, 0.4883, 0.9102], ["O", 0.1556, 0.8828, 0.7753], ["O", 0.1077, 0.8246, 0.7148], ["O", 0.3501, 0.6571, 0.8041], ["O", 0.8508, 0.6705, 0.6116], ["N", 0.6844, 0.4633, 0.6622], ["O", 0.8178, 0.7956, 0.6694], ["O", 0.0977, 0.4495, 0.6947], ["O", 0.552, 0.7943, 0.9038], ["O", 0.9025, 0.8513, 0.7693], ["Nb", 0.4829, 0.3224, 0.9408], ["O", 0.151, 0.1118, 0.7626], ["Si", 0.2447, 0.0536, 0.7775], ["O", 0.0787, 0.2038, 0.9077], ["O", 0.9544, 0.9682, 0.6129], ["Nb", 0.9375, 0.0121, 0.6824], ["O", 0.4938, 0.5138, 0.6099], ["O", 0.3548, 0.6717, 0.9615], ["O", 0.2383, 0.2039, 0.8615], ["O", 0.4325, 0.4751, 0.8802], ["O", 0.8241, 0.3844, 0.9228], ["Nb", 0.3449, 0.5162, 0.6257], ["Nb", 0.4878, 0.1269, 0.7278], ["Nb", 0.7719, 0.6251, 0.6864], ["O", 0.6904, 0.0404, 0.9239], ["O", 0.8428, 0.039, 0.6537], ["O", 0.3743, 0.4666, 0.8241], ["O", 0.6841, 0.8732, 0.6107], ["Nb", 0.1979, 0.4997, 0.9468], ["Nb", 0.7065, 0.0474, 0.7329], ["O", 0.3174, 0.0633, 0.708], ["Nb", 0.21, 0.0359, 0.8455], ["O", 0.8682, 0.519, 0.7051], ["O", 0.9172, 0.7028, 0.8244], ["Si", 0.4265, 0.4786, 0.6874], ["O", 0.3916, 0.116, 0.7615], ["Nb", 0.0019, 0.8304, 0.6361], ["N", 0.5353, 0.1797, 0.9161], ["Nb", 0.1913, 0.8541, 0.9282], ["O", 0.9751, 0.6319, 0.768], ["Nb", 0.5057, 0.6582, 0.8177], ["O", 0.3604, 0.8622, 0.9215], ["O", 0.3721, 0.5446, 0.6639], ["O", 0.6304, 0.4622, 0.9157], ["Nb", 0.7048, 0.1998, 0.941], ["O", 0.337, 0.0233, 0.8711], ["Si", 0.1472, 0.3486, 0.7092], ["O", 0.6921, 0.8636, 0.809], ["Nb", 0.2253, 0.3486, 0.8824], ["O", 0.1995, 0.8592, 0.8283], ["O", 0.6141, 0.8636, 0.7488], ["Nb", 0.0392, 0.1958, 0.7686], ["O", 0.5835, 0.5816, 0.6973], ["O", 0.4666, 0.9812, 0.6108], ["O", 0.5002, 0.1704, 0.6558], ["O", 0.3243, 0.1724, 0.963], ["Nb", 0.9808, 0.7663, 0.7458], ["O", 0.1705, 0.8363, 0.9646], ["O", 0.0867, 0.5652, 0.8149], ["O", 0.6853, 0.3674, 0.6089], ["Si", 0.1958, 0.9354, 0.6899], ["Nb", 0.8411, 0.5633, 0.9233], ["N", 0.652, 0.6128, 0.8432], ["Nb", 0.8319, 0.7593, 0.8565], ["O", 0.0797, 0.2016, 0.6928], ["O", 0.5025, 0.4649, 0.9634], ["O", 0.1919, 0.3591, 0.6115], ["O", 0.3144, 0.4293, 0.7121], ["O", 0.5911, 0.6402, 0.7823], ["Nb", 0.9043, 0.387, 0.6919], ["O", 0.8441, 0.0742, 0.7656], ["O", 0.639, 0.8241, 0.9622], ["Si", 0.5451, 0.3114, 0.6727], ["O", 0.7608, 0.8788, 0.8688], ["Nb", 0.148, 0.1577, 0.9383], ["O", 0.0865, 0.3253, 0.7401], ["O", 0.8633, 0.3642, 0.6557], ["O", 0.834, 0.2159, 0.9665], ["O", 0.5806, 0.2852, 0.7049], ["O", 0.9807, 0.5077, 0.6099], ["Nb", 0.7192, 0.825, 0.7744], ["O", 0.6043, 0.013, 0.8717], ["O", 0.8353, 0.6294, 0.9578], ["O", 0.8212, 0.6997, 0.7247], ["Nb", 0.5252, 0.1293, 0.8805], ["O", 0.0365, 0.6869, 0.9146], ["Nb", 0.0691, 0.719, 0.8063], ["O", 0.9469, 0.6626, 0.6576], ["O", 0.8364, 0.9782, 0.7138], ["O", 0.3366, 0.6615, 0.6098], ["O", 0.2799, 0.9042, 0.6662], ["O", 0.5035, 0.7568, 0.8505], ["Si", 0.6072, 0.864, 0.8732], ["O", 0.534, 0.9969, 0.713], ["O", 0.6503, 0.1585, 0.7515], ["O", 0.4124, 0.3368, 0.6741], ["Nb", 0.1938, 0.4643, 0.8201], ["O", 0.5881, 0.3086, 0.8633], ["N", 0.0815, 0.9637, 0.6705], ["Nb", 0.3606, 0.0234, 0.6329], ["O", 0.0147, 0.0318, 0.9626], ["O", 0.1673, 0.0032, 0.9196], ["Nb", 0.5372, 0.8663, 0.9381], ["O", 0.8606, 0.1532, 0.6079], ["O", 0.3356, 0.1489, 0.6116], ["Nb", 0.6009, 0.4853, 0.8732], ["O", 0.0259, 0.9316, 0.8542], ["N", 0.0869, 0.2974, 0.7997], ["O", 0.5396, 0.015, 0.9633], ["N", 0.1792, 0.3327, 0.9613], ["N", 0.1439, 0.405, 0.8567], ["O", 0.0488, 0.513, 0.962], ["N", 0.8062, 0.6391, 0.886], ["Nb", 0.8312, 0.4909, 0.6307], ["O", 0.8201, 0.2121, 0.7085], ["O", 0.6261, 0.2961, 0.9647], ["O", 0.2627, 0.106, 0.8091]]}, "structure_after_r2scan": {"lattice_angstrom": [[9.567, 5.524, 0.0], [-9.567, 5.524, 0.0], [0.0, 0.0, 48.936]], "sites_fractional": [["Ga", 0.9989, 0.5024, 0.5729], ["Ga", 0.1648, 0.8366, 0.5755], ["Ga", 0.9952, 0.9975, 0.5735], ["Ga", 0.1642, 0.334, 0.5739], ["Ga", 0.3321, 0.6692, 0.572], ["Ga", 0.3322, 0.1654, 0.5743], ["Ga", 0.5003, 0.5011, 0.5723], ["Ga", 0.6657, 0.8356, 0.5736], ["Ga", 0.4972, 0.9982, 0.5732], ["Ga", 0.6664, 0.3357, 0.5721], ["Ga", 0.8331, 0.6677, 0.5734], ["Ga", 0.8347, 0.1678, 0.5719], ["N", 0.1658, 0.6714, 0.5608], ["N", 0.3314, 0.9996, 0.5602], ["N", 0.1641, 0.1656, 0.5618], ["N", 0.3318, 0.5003, 0.5597], ["N", 0.4998, 0.8343, 0.56], ["N", 0.4968, 0.3323, 0.5604], ["N", 0.667, 0.6689, 0.5607], ["N", 0.833, 0.9993, 0.5589], ["N", 0.6648, 0.1663, 0.5608], ["N", 0.8327, 0.5026, 0.5591], ["N", 0.9993, 0.8344, 0.5605], ["N", 0.001, 0.3368, 0.5601], ["Ga", 0.1664, 0.668, 0.5207], ["Ga", 0.3326, 0.9995, 0.5206], ["Ga", 0.1662, 0.1664, 0.521], ["Ga", 0.3329, 0.4999, 0.5202], ["Ga", 0.5004, 0.8337, 0.5203], ["Ga", 0.4991, 0.3329, 0.5204], ["Ga", 0.6673, 0.6675, 0.5206], ["Ga", 0.8335, 0.9995, 0.5199], ["Ga", 0.6662, 0.1663, 0.5205], ["Ga", 0.8336, 0.5009, 0.52], ["Ga", 0.0003, 0.8335, 0.5206], ["Ga", 0.0007, 0.3342, 0.5203], ["N", 0.0, 0.5, 0.5072], ["N", 0.1667, 0.8333, 0.5072], ["N", 0.0, 0.0, 0.5072], ["N", 0.1667, 0.3333, 0.5072], ["N", 0.3333, 0.6667, 0.5072], ["N", 0.3333, 0.1667, 0.5072], ["N", 0.5, 0.5, 0.5072], ["N", 0.6667, 0.8333, 0.5072], ["N", 0.5, 0.0, 0.5072], ["N", 0.6667, 0.3333, 0.5072], ["N", 0.8333, 0.6667, 0.5072], ["N", 0.8333, 0.1667, 0.5072], ["Ga", 0.0, 0.5, 0.4672], ["Ga", 0.1667, 0.8333, 0.4672], ["Ga", 0.0, 0.0, 0.4672], ["Ga", 0.1667, 0.3333, 0.4672], ["Ga", 0.3333, 0.6667, 0.4672], ["Ga", 0.3333, 0.1667, 0.4672], ["Ga", 0.5, 0.5, 0.4672], ["Ga", 0.6667, 0.8333, 0.4672], ["Ga", 0.5, 0.0, 0.4672], ["Ga", 0.6667, 0.3333, 0.4672], ["Ga", 0.8333, 0.6667, 0.4672], ["Ga", 0.8333, 0.1667, 0.4672], ["N", 0.1667, 0.6667, 0.4541], ["N", 0.3333, 1.0, 0.4541], ["N", 0.1667, 0.1667, 0.4541], ["N", 0.3333, 0.5, 0.4541], ["N", 0.5, 0.8333, 0.4541], ["N", 0.5, 0.3333, 0.4541], ["N", 0.6667, 0.6667, 0.4541], ["N", 0.8333, 1.0, 0.4541], ["N", 0.6667, 0.1667, 0.4541], ["N", 0.8333, 0.5, 0.4541], ["N", 0.0, 0.8333, 0.4541], ["N", 1.0, 0.3333, 0.4541], ["Ga", 0.1667, 0.6667, 0.4141], ["Ga", 0.3333, 1.0, 0.4141], ["Ga", 0.1667, 0.1667, 0.4141], ["Ga", 0.3333, 0.5, 0.4141], ["Ga", 0.5, 0.8333, 0.4141], ["Ga", 0.5, 0.3333, 0.4141], ["Ga", 0.6667, 0.6667, 0.4141], ["Ga", 0.8333, 1.0, 0.4141], ["Ga", 0.6667, 0.1667, 0.4141], ["Ga", 0.8333, 0.5, 0.4141], ["Ga", 0.0, 0.8333, 0.4141], ["Ga", 1.0, 0.3333, 0.4141], ["N", 0.0, 0.5, 0.4011], ["N", 0.1667, 0.8333, 0.4011], ["N", 0.0, 0.0, 0.4011], ["N", 0.1667, 0.3333, 0.4011], ["N", 0.3333, 0.6667, 0.4011], ["N", 0.3333, 0.1667, 0.4011], ["N", 0.5, 0.5, 0.4011], ["N", 0.6667, 0.8333, 0.4011], ["N", 0.5, 0.0, 0.4011], ["N", 0.6667, 0.3333, 0.4011], ["N", 0.8333, 0.6667, 0.4011], ["N", 0.8333, 0.1667, 0.4011], ["Ga", 0.0, 0.5, 0.3611], ["Ga", 0.1667, 0.8333, 0.3611], ["Ga", 0.0, 0.0, 0.3611], ["Ga", 0.1667, 0.3333, 0.3611], ["Ga", 0.3333, 0.6667, 0.3611], ["Ga", 0.3333, 0.1667, 0.3611], ["Ga", 0.5, 0.5, 0.3611], ["Ga", 0.6667, 0.8333, 0.3611], ["Ga", 0.5, 0.0, 0.3611], ["Ga", 0.6667, 0.3333, 0.3611], ["Ga", 0.8333, 0.6667, 0.3611], ["Ga", 0.8333, 0.1667, 0.3611], ["N", 0.1667, 0.6667, 0.348], ["N", 0.3333, 1.0, 0.348], ["N", 0.1667, 0.1667, 0.348], ["N", 0.3333, 0.5, 0.348], ["N", 0.5, 0.8333, 0.348], ["N", 0.5, 0.3333, 0.348], ["N", 0.6667, 0.6667, 0.348], ["N", 0.8333, 1.0, 0.348], ["N", 0.6667, 0.1667, 0.348], ["N", 0.8333, 0.5, 0.348], ["N", 0.0, 0.8333, 0.348], ["N", 1.0, 0.3333, 0.348], ["H", 0.3333, 1.0, 0.3271], ["H", 0.1667, 0.1667, 0.3271], ["H", 0.3333, 0.5, 0.3271], ["H", 0.5, 0.8333, 0.3271], ["H", 0.6667, 0.6667, 0.3271], ["H", 0.6667, 0.1667, 0.3271], ["H", 0.8333, 0.5, 0.3271], ["H", 0.0, 0.8333, 0.3271], ["H", 1.0, 0.3333, 0.3271], ["Ga", 0.0049, 0.4979, 0.9992], ["Ga", 0.1677, 0.8326, 0.0017], ["Ga", 1.0, 0.0001, 0.9998], ["Ga", 0.1685, 0.3297, 0.0001], ["Ga", 0.3387, 0.6695, 0.0006], ["Ga", 0.3324, 0.1655, 0.0007], ["Ga", 0.5004, 0.497, 0.0002], ["Ga", 0.6659, 0.8319, 0.9993], ["Ga", 0.5047, 0.0025, 0.0003], ["Ga", 0.6635, 0.3291, 0.0018], ["Ga", 0.8333, 0.6608, 0.9965], ["Ga", 0.8358, 0.17, 0.002], ["N", 0.1696, 0.6665, 0.0133], ["N", 0.3359, 0.0002, 0.013], ["N", 0.1662, 0.1638, 0.0139], ["N", 0.3358, 0.5007, 0.0131], ["N", 0.5021, 0.8345, 0.0135], ["N", 0.4986, 0.3312, 0.0144], ["N", 0.6703, 0.6658, 0.0114], ["N", 0.8323, 0.9989, 0.0124], ["N", 0.6673, 0.1661, 0.0148], ["N", 0.836, 0.498, 0.0116], ["N", 0.9962, 0.8295, 0.0118], ["N", 0.0048, 0.3342, 0.0139], ["Ga", 0.1672, 0.6662, 0.053], ["Ga", 0.3343, 0.0006, 0.053], ["Ga", 0.1666, 0.1666, 0.0533], ["Ga", 0.3336, 0.4999, 0.0529], ["Ga", 0.5003, 0.8336, 0.0531], ["Ga", 0.4994, 0.333, 0.0535], ["Ga", 0.6677, 0.6666, 0.0521], ["Ga", 0.833, 0.9997, 0.0527], ["Ga", 0.6664, 0.1664, 0.0538], ["Ga", 0.8343, 0.5004, 0.0523], ["Ga", 0.9984, 0.8324, 0.0524], ["Ga", 0.0012, 0.334, 0.0533], ["N", 0.0, 0.5, 0.0662], ["N", 0.1667, 0.8333, 0.0662], ["N", 0.0, 0.0, 0.0662], ["N", 0.1667, 0.3333, 0.0662], ["N", 0.3333, 0.6667, 0.0662], ["N", 0.3333, 0.1667, 0.0662], ["N", 0.5, 0.5, 0.0662], ["N", 0.6667, 0.8333, 0.0662], ["N", 0.5, 0.0, 0.0662], ["N", 0.6667, 0.3333, 0.0662], ["N", 0.8333, 0.6667, 0.0662], ["N", 0.8333, 0.1667, 0.0662], ["Ga", 0.0, 0.5, 0.1061], ["Ga", 0.1667, 0.8333, 0.1061], ["Ga", 0.0, 0.0, 0.1061], ["Ga", 0.1667, 0.3333, 0.1061], ["Ga", 0.3333, 0.6667, 0.1061], ["Ga", 0.3333, 0.1667, 0.1061], ["Ga", 0.5, 0.5, 0.1061], ["Ga", 0.6667, 0.8333, 0.1061], ["Ga", 0.5, 0.0, 0.1061], ["Ga", 0.6667, 0.3333, 0.1061], ["Ga", 0.8333, 0.6667, 0.1061], ["Ga", 0.8333, 0.1667, 0.1061], ["N", 0.1667, 0.6667, 0.1192], ["N", 0.3333, 1.0, 0.1192], ["N", 0.1667, 0.1667, 0.1192], ["N", 0.3333, 0.5, 0.1192], ["N", 0.5, 0.8333, 0.1192], ["N", 0.5, 0.3333, 0.1192], ["N", 0.6667, 0.6667, 0.1192], ["N", 0.8333, 1.0, 0.1192], ["N", 0.6667, 0.1667, 0.1192], ["N", 0.8333, 0.5, 0.1192], ["N", 0.0, 0.8333, 0.1192], ["N", 1.0, 0.3333, 0.1192], ["Ga", 0.1667, 0.6667, 0.1592], ["Ga", 0.3333, 1.0, 0.1592], ["Ga", 0.1667, 0.1667, 0.1592], ["Ga", 0.3333, 0.5, 0.1592], ["Ga", 0.5, 0.8333, 0.1592], ["Ga", 0.5, 0.3333, 0.1592], ["Ga", 0.6667, 0.6667, 0.1592], ["Ga", 0.8333, 1.0, 0.1592], ["Ga", 0.6667, 0.1667, 0.1592], ["Ga", 0.8333, 0.5, 0.1592], ["Ga", 0.0, 0.8333, 0.1592], ["Ga", 1.0, 0.3333, 0.1592], ["N", 0.0, 0.5, 0.1723], ["N", 0.1667, 0.8333, 0.1723], ["N", 0.0, 0.0, 0.1723], ["N", 0.1667, 0.3333, 0.1723], ["N", 0.3333, 0.6667, 0.1723], ["N", 0.3333, 0.1667, 0.1723], ["N", 0.5, 0.5, 0.1723], ["N", 0.6667, 0.8333, 0.1723], ["N", 0.5, 0.0, 0.1723], ["N", 0.6667, 0.3333, 0.1723], ["N", 0.8333, 0.6667, 0.1723], ["N", 0.8333, 0.1667, 0.1723], ["Ga", 0.0, 0.5, 0.2123], ["Ga", 0.1667, 0.8333, 0.2123], ["Ga", 0.0, 0.0, 0.2123], ["Ga", 0.1667, 0.3333, 0.2123], ["Ga", 0.3333, 0.6667, 0.2123], ["Ga", 0.3333, 0.1667, 0.2123], ["Ga", 0.5, 0.5, 0.2123], ["Ga", 0.6667, 0.8333, 0.2123], ["Ga", 0.5, 0.0, 0.2123], ["Ga", 0.6667, 0.3333, 0.2123], ["Ga", 0.8333, 0.6667, 0.2123], ["Ga", 0.8333, 0.1667, 0.2123], ["N", 0.1667, 0.6667, 0.2254], ["N", 0.3333, 1.0, 0.2254], ["N", 0.1667, 0.1667, 0.2254], ["N", 0.3333, 0.5, 0.2254], ["N", 0.5, 0.8333, 0.2254], ["N", 0.5, 0.3333, 0.2254], ["N", 0.6667, 0.6667, 0.2254], ["N", 0.8333, 1.0, 0.2254], ["N", 0.6667, 0.1667, 0.2254], ["N", 0.8333, 0.5, 0.2254], ["N", 0.0, 0.8333, 0.2254], ["N", 1.0, 0.3333, 0.2254], ["H", 0.3333, 1.0, 0.2462], ["H", 0.1667, 0.1667, 0.2462], ["H", 0.3333, 0.5, 0.2462], ["H", 0.5, 0.8333, 0.2462], ["H", 0.6667, 0.6667, 0.2462], ["H", 0.6667, 0.1667, 0.2462], ["H", 0.8333, 0.5, 0.2462], ["H", 0.0, 0.8333, 0.2462], ["H", 1.0, 0.3333, 0.2462], ["N", 0.1531, 0.8626, 0.6145], ["Si", 0.8247, 0.0047, 0.6208], ["O", 0.3317, 0.2914, 0.918], ["O", 0.2101, 0.4843, 0.9101], ["O", 0.1469, 0.879, 0.7761], ["O", 0.0948, 0.826, 0.7147], ["O", 0.3397, 0.6545, 0.8038], ["O", 0.849, 0.6715, 0.6116], ["N", 0.6843, 0.4566, 0.6622], ["O", 0.8131, 0.7916, 0.6715], ["O", 0.0926, 0.4383, 0.6945], ["O", 0.5512, 0.7962, 0.9036], ["O", 0.8905, 0.8475, 0.7692], ["Nb", 0.4792, 0.3204, 0.9404], ["O", 0.1397, 0.1044, 0.763], ["Si", 0.2367, 0.0498, 0.7777], ["O", 0.0734, 0.1981, 0.9082], ["O", 0.9536, 0.968, 0.6127], ["Nb", 0.9258, 0.0025, 0.6826], ["O", 0.491, 0.5122, 0.6099], ["O", 0.3539, 0.6698, 0.9616], ["O", 0.2302, 0.1998, 0.8619], ["O", 0.4259, 0.4721, 0.8796], ["O", 0.8194, 0.3872, 0.9226], ["Nb", 0.342, 0.5139, 0.6259], ["Nb", 0.4799, 0.1252, 0.7278], ["Nb", 0.7704, 0.6183, 0.687], ["O", 0.684, 0.0427, 0.9232], ["O", 0.8334, 0.0315, 0.6538], ["O", 0.3642, 0.4637, 0.8238], ["O", 0.6831, 0.8707, 0.6104], ["Nb", 0.1962, 0.4987, 0.9465], ["Nb", 0.6977, 0.0443, 0.7323], ["O", 0.3097, 0.0623, 0.7076], ["Nb", 0.2034, 0.0314, 0.8453], ["O", 0.87, 0.5151, 0.7047], ["O", 0.9103, 0.7001, 0.8241], ["Si", 0.4211, 0.4698, 0.6867], ["O", 0.3831, 0.1104, 0.7617], ["Nb", 0.0031, 0.8312, 0.6359], ["N", 0.5308, 0.1808, 0.9162], ["Nb", 0.1874, 0.8504, 0.9278], ["O", 0.9676, 0.6291, 0.7684], ["Nb", 0.4949, 0.656, 0.8172], ["O", 0.3547, 0.8548, 0.9216], ["O", 0.3683, 0.5416, 0.6642], ["O", 0.6243, 0.4638, 0.9156], ["Nb", 0.7011, 0.2016, 0.9405], ["O", 0.3345, 0.0244, 0.871], ["Si", 0.142, 0.3374, 0.709], ["O", 0.6719, 0.8606, 0.8074], ["Nb", 0.2198, 0.3441, 0.8824], ["O", 0.1901, 0.8551, 0.8292], ["O", 0.6022, 0.8572, 0.7473], ["Nb", 0.0261, 0.1864, 0.7684], ["O", 0.5789, 0.5689, 0.6968], ["O", 0.464, 0.9764, 0.6109], ["O", 0.4991, 0.1645, 0.6558], ["O", 0.3208, 0.1705, 0.9629], ["Nb", 0.9702, 0.7622, 0.7464], ["O", 0.1676, 0.8341, 0.9643], ["O", 0.0785, 0.5611, 0.8158], ["O", 0.6853, 0.3686, 0.6088], ["Si", 0.1886, 0.9341, 0.6898], ["Nb", 0.8332, 0.564, 0.923], ["N", 0.6459, 0.6103, 0.8425], ["Nb", 0.8241, 0.7574, 0.8558], ["O", 0.0728, 0.1904, 0.6928], ["O", 0.5007, 0.463, 0.9635], ["O", 0.1901, 0.3566, 0.6115], ["O", 0.3096, 0.4157, 0.7116], ["O", 0.5789, 0.634, 0.7819], ["Nb", 0.9006, 0.3799, 0.6909], ["O", 0.8297, 0.0697, 0.765], ["O", 0.6386, 0.8256, 0.9619], ["Si", 0.5412, 0.3064, 0.6723], ["O", 0.7542, 0.8791, 0.8674], ["Nb", 0.1451, 0.1534, 0.9383], ["O", 0.0806, 0.3158, 0.74], ["O", 0.8688, 0.3651, 0.6545], ["O", 0.8282, 0.213, 0.9662], ["O", 0.5726, 0.2834, 0.7048], ["O", 0.9812, 0.5099, 0.6098], ["Nb", 0.7043, 0.8186, 0.7734], ["O", 0.5984, 0.0114, 0.8709], ["O", 0.8301, 0.6287, 0.9579], ["O", 0.808, 0.6837, 0.7259], ["Nb", 0.5224, 0.1302, 0.88], ["O", 0.0296, 0.6868, 0.9145], ["Nb", 0.062, 0.7145, 0.8065], ["O", 0.9421, 0.6612, 0.6577], ["O", 0.83, 0.9732, 0.7146], ["O", 0.3342, 0.659, 0.6098], ["O", 0.2716, 0.8988, 0.6662], ["O", 0.4938, 0.7519, 0.8506], ["Si", 0.6009, 0.863, 0.8725], ["O", 0.5206, 0.9919, 0.7133], ["O", 0.6463, 0.1608, 0.7504], ["O", 0.408, 0.3315, 0.6718], ["Nb", 0.1841, 0.4585, 0.8201], ["O", 0.5855, 0.3088, 0.8631], ["N", 0.0762, 0.9615, 0.6696], ["Nb", 0.3589, 0.0189, 0.6332], ["O", 0.0112, 0.0291, 0.9626], ["O", 0.1686, 0.0033, 0.9195], ["Nb", 0.5339, 0.8654, 0.9379], ["O", 0.8586, 0.1511, 0.6079], ["O", 0.3343, 0.144, 0.6117], ["Nb", 0.5958, 0.4848, 0.8729], ["O", 0.0184, 0.9304, 0.8532], ["N", 0.0767, 0.2926, 0.7992], ["O", 0.5339, 0.0118, 0.9629], ["N", 0.1779, 0.3318, 0.9612], ["N", 0.1366, 0.3992, 0.8567], ["O", 0.0479, 0.5118, 0.9622], ["N", 0.8003, 0.6407, 0.8858], ["Nb", 0.8308, 0.4919, 0.6306], ["O", 0.8078, 0.2007, 0.7063], ["O", 0.6219, 0.2944, 0.9648], ["O", 0.2575, 0.1042, 0.8092]]}, "definitions": "The barrier for holes is the channel's valence edge less the insulator's, and that for electrons is the insulator's conduction edge less the channel's. By our own rule, the glass's valence edge passes over one filled level for every 20 anions, which in oxides usually puts it 0.2 to 0.7 eV under the highest, and with nitrogen can put it further. Its conduction edge passes over up to as many empty levels that are spread over fewer than ten atoms.", "run_times": ["r²SCAN and HSE06 on the channel's crystal (4 atoms): 11 s on 16 vCPUs (Intel Xeon).", "melt, quench and vibrations of the glass with PET-MAD, 6 runs (102 atoms): 1,861 to 2,656 s each on 4 vCPUs (AMD EPYC).", "r²SCAN relaxation of the glass in the DFT code, 5 runs (102 atoms): 194 to 635 s each on 16 vCPUs (AMD EPYC).", "levels of the glass in the DFT code, once with HSE06 and twice with dielectric-dependent PBE0, 5 runs (102 atoms): 323 to 523 s each on 16 vCPUs (AMD EPYC).", "r²SCAN relaxation of the glass in the DFT code, with no result: 286 s on 16 vCPUs (AMD EPYC).", "melt and quench of the insulator on the channel with PET-MAD, 10 runs (288 atoms): 863 to 3,225 s each on 16 vCPUs (AMD EPYC, Intel Xeon).", "r²SCAN relaxation of the stack in the DFT code, 10 runs (378 atoms): 411 to 920 s each on 16 vCPUs (AMD EPYC, Intel Xeon)."]}